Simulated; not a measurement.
{"formula": "ScNbRu2", "space_group": "Fm-3m", "property": "Mössbauer parameters", "of": {"nucleus": "99Ru"}, "method": {"name": "r²SCAN", "program": "dft", "known_error": "In our tests its isomer shifts missed 11 measured ones by 0.06 mm/s on average, of a range of 1.9."}, "notes": ["The parameters are for atoms at rest. Velocities are for the γ ray of 89.4 keV.", "The isomer shift is against Ru metal, from the density at the nucleus by a straight line that is fitted to the measured shifts of 11 sites. Four of those are complex ions, which we calculated in salts of our own choice."], "values": {"sites": {"Ru": {"isomer_shift_mm_per_s": -0.03, "quadrupole_coupling_mm_per_s": 0}}}, "structure": {"cell": {"a": 6.337}, "sites": [["Sc", "4a", 0, 0, 0], ["Nb", "4b", 0.5, 0.5, 0.5], ["Ru", "8c", 0.25, 0.25, 0.25]], "relaxed_in": "r²SCAN", "starting_structure": "a calculated one from the Materials Project"}, "ground_state": {"method": "r²SCAN", "program": "dft", "energy_above_hull_meV_per_atom": 0, "magnetic_order": "none"}, "notes_on_the_results": {"notes": ["By Löwdin's projections, Ru's d orbitals hold 7.41 electrons. These counts move charge from anions to cations, so they compare only between sites with like neighbours, and to about 0.03 electron."]}, "run_times": {"this_property": ["r²SCAN single point with electric field gradients, 2 runs (4 atoms): 10 s (18×18×18 k-mesh) and 17 s (25×25×25 k-mesh) on 4 vCPUs (AMD EPYC).", "r²SCAN single point (4 atoms, 15×15×15 k-mesh): 9 s on 4 vCPUs (AMD EPYC).", "Together these used 2.4 vCPU-minutes."]}}